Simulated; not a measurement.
{"what": "the Ti 2p and N 1s XPS lines at a defect", "defect": "a vacancy of N", "place": "in the electrode's outer plane at interface 1", "stack": "amorphous HfO₂ between TiN(001) electrodes", "series": ["XPS lines: The electrode's outermost N site at interface 1, in a stack of amorphous HfO₂ between TiN(001) electrodes, by what takes it", "XPS lines: A vacancy of N, in a stack of amorphous HfO₂ between TiN(001) electrodes, by its depth"], "model": "The clean cell has 289 atoms and an area of 116 Å², with sides of 10.8 and 10.8 Å. It repeats the electrode and the oxide with no vacuum, so it's a shorted capacitor with two interfaces, whose outer planes of metal are 18.8 Å apart. The electrode is 5 atomic planes of rock-salt TiN(001). It has r²SCAN's lattice. The oxide has its exact formula, with no further oxygen for the electrode. So thin a glass lies partly in layers along the electrodes. The learned potential PET-MAD melted the oxide and cooled it over 19 ps to its bulk's density, with springs that kept the electrode whole and the layers from mixing. r²SCAN took the lowest of 3 such stacks, tried 14 local disturbances on it (none of the last round lowered it by over 0.06 eV), and relaxed its atoms and period. It is one model, and a real interface has many structures. A barrier comes from a straight line through the oxide's inner potentials, extended towards the metal, though in a glass they can bend. ", "method": "XPS binding energies by ΔSCF in VASP 6.6.1, with plane waves to 420 eV and PAW potentials, in the meta-GGA r²SCAN, the meta-GGA LAK and the GGA PBEsol, each self-consistent. A binding energy is the total energy with one core electron taken from one atom, less the ground state's, with the atoms held. The valence electrons relax about the hole. The hole is spherical and has no spin, and the other core electrons are frozen, so there are no multiplets, spin–orbit splittings, satellites or widths. The structures were relaxed beforehand in our DFT code's r²SCAN. The runs have the one k-point (¼, ¼, 0), 0.2 eV of Gaussian smearing and no spin. The electron goes to the Fermi level, so the cell stays neutral. The hole's periodic images are removed by this study's own model of a Gaussian charge between grounded plates, with the oxide's calculated optical permittivity. The metal's electrons screen the hole, partly on its own atom, whose gain is counted in the bands within about 1 eV of the Fermi level. Holes are made only in the metal and within about 5.5 Å of it, since in so small a cell a further one and its images can pull the oxide's conduction band down to the Fermi level. The defect has the lowest form that a search found near its site, from starts that were built by rule or proposed by learned potentials. It's named as it was built, and its bonds show what it became. Only a few of the added and near atoms have a hole. Most near ones were picked for a bond to an added atom or for the largest change of their potential in our DFT code, so they aren't typical. The Fermi level sets its charge. Its own images are removed by that model too, with the static permittivity and a charge that is fitted to the far atoms' levels. The PAW files are Hf_sv_GW, N, O and Ti_sv. Where mixing didn't settle, a run went on by direct minimisation, and any error from FEXCP is that first try's.", "known_errors": "Against measurements, this study's HSE06 values (r²SCAN's at metals) were off on average by 0.32 eV (28.4%) in 55 shifts of atoms at interfaces or defects (with the right sign in 50 of the 51 of 0.3 eV or more), 0.33 eV (12.1%) in 16 shifts between layers (with the right sign in 16 of the 16 of 0.3 eV or more) and 0.42 eV (42% of a typical shift of 1 eV) in 38 lines counted from another element's or from a metal's Fermi level. Our marks are 25% with nine right signs in ten for each of the first two groups, and 0.5 eV for the third. By those, the first misses. Without GeO₂'s values, whose miss led us to change Ge's PAW file, the first group was 0.29 eV (26.6%) off, and the first misses. 49 more measured values have no calculated one. A measured peak's assignment to a bonding is itself often inferred, and some were measured on another shell, as Ga's and Ge's 3d. As a test of the frozen core, HSE06's shifts between gas molecules were set against all-electron ΔSCF in PySCF: Ti 2p was, in one shift, 0.29 eV (7%) too large; N 1s was, on average over 5 shifts, 0.07 eV (2%) off. The oxide's binding energies include this model's interface dipole, and are probably too high: against 18 measurements, such stacks' barriers for electrons in our DFT code's HSE06 were 0.8 eV off on average (25%) with oxidised interfaces and 1.3 eV (42%) with stoichiometric ones, mostly too low. In r²SCAN, in two stacks on Ru, a 4 × 4 mesh of k-points lowered the metal's line by 0.12 to 0.13 eV, which can be most of a metal atom's shift, and six of the oxide's by up to 0.06 eV (6% of a shift of 1 eV). In four stacks, twice the area moved eight of the oxide's lines by −0.07 to +0.12 eV. It raised most those whose hole draws part of an electron into the oxide, as happens where the barrier is low. ", "conventions": "A shift is positive where the binding energy is higher, and counts from a layer's mean line in the clean stack: Ti 2p and N 1s from that of the electrode. A mean line is that of the layer's regular inner atoms, with their mean initial state and the mean screening of up to three of them. In the oxide they are those 3 to 5.5 Å from the metal, which screens them more than it would a thick film, and so unevenly that this zero is uncertain by a few tenths of an eV. A shift's initial-state part is that of the core's Kohn–Sham level in the ground state, and its final-state part is the rest, which comes from how the hole is screened. Each binding energy is calculated as a difference from the same line in a gas, and put on an absolute scale by the measured Ti 2p₃/₂ at 465.4 eV in TiCl₄ (as given in Kahk, Faraday Discuss., 236, 364, 2022) and N 1s at 405.56 eV in NH₃ (as given in Huang, J. Chem. Theory Comput., 20, 7990, 2024). A shift uses no measured value. Bader charges are our DFT code's, in r²SCAN, without the hole. Atoms keep their numbers in the clean stack. A depth counts from the plane that divides two layers, which an interface's own atoms can lie on either side of. Added atoms follow the last. A change is an atom's binding energy with the defect, less its own in the clean stack. Places in Å count from the defect's centre, with z across the layers.", "mean_lines_of_the_clean_stack": [{"line": "Ti 2p", "layer": "electrode", "inner_atoms": 13, "of_which_a_hole_counts_in_the_mean": 1, "shift_eV": "the zero", "Ti 2p₃/₂ binding energy from the Fermi level, eV": {"r²SCAN": 455.18, "LAK": 455.05, "PBEsol": 455.61}, "standard_deviation_of_their_initial_state_shifts_in_PBEsol_eV": 0.03}, {"line": "N 1s", "layer": "electrode", "inner_atoms": 13, "of_which_a_hole_counts_in_the_mean": 1, "shift_eV": "the zero", "N 1s binding energy from the Fermi level, eV": {"r²SCAN": 397.13, "LAK": 397.06, "PBEsol": 397.36}, "standard_deviation_of_their_initial_state_shifts_in_PBEsol_eV": 0.05}], "the_same_atoms_in_the_clean_stack": [{"atom": "Ti124", "place": "in the electrode's outer plane at interface 1", "bonds_angstrom": {"N90": 2.054, "N112": 2.071, "N113": 2.132, "N120": 2.135, "N121": 2.149, "O289": 2.191}, "bader_charge": 1.87, "Ti 2p shift, eV": {"r²SCAN": 0.0, "LAK": 0.01, "PBEsol": -0.01}, "parts_of_PBEsol's_shift_eV": {"initial_state": 0.05, "final_state": -0.06}, "Ti 2p₃/₂ binding energy from the Fermi level, eV": {"r²SCAN": 455.18, "LAK": 455.06, "PBEsol": 455.6}}, {"atom": "N121", "place": "in the electrode's outer plane at interface 1", "bonds_angstrom": {"Ti124": 2.149, "Ti129": 2.154, "Ti101": 2.156, "Ti125": 2.16, "Hf229": 2.171, "Ti128": 2.228}, "bader_charge": -1.86, "N 1s shift, eV": {"r²SCAN": 0.11, "LAK": 0.12, "PBEsol": 0.09}, "parts_of_PBEsol's_shift_eV": {"initial_state": 0.01, "final_state": 0.08}, "N 1s binding energy from the Fermi level, eV": {"r²SCAN": 397.24, "LAK": 397.18, "PBEsol": 397.45}}], "with_the_defect": [{"place": "in the electrode's outer plane at interface 1", "atoms_with_a_hole": [{"atom": "Ti124", "which": "2.3 Å from the defect's centre", "place": "in the electrode's outer plane at interface 1", "bonds_angstrom": {"N120": 2.002, "N90": 2.064, "N112": 2.065, "N121": 2.122, "O289": 2.165}, "bader_charge": 1.68, "Ti 2p shift, eV": {"r²SCAN": -0.24, "LAK": -0.22, "PBEsol": -0.27}, "parts_of_PBEsol's_shift_eV": {"initial_state": -0.24, "final_state": -0.03}, "Ti 2p₃/₂ binding energy from the Fermi level, eV": {"r²SCAN": 454.94, "LAK": 454.84, "PBEsol": 455.34}, "change_eV": {"r²SCAN": -0.24, "LAK": -0.22, "PBEsol": -0.26}, "parts_of_PBEsol's_change_eV": {"initial_state": -0.3, "final_state": 0.04}}, {"atom": "N121", "which": "2.9 Å from the defect's centre", "place": "in the electrode's outer plane at interface 1", "bonds_angstrom": {"Ti124": 2.122, "Ti125": 2.145, "Ti101": 2.159, "Hf229": 2.16, "Ti129": 2.168, "Ti128": 2.235}, "bader_charge": -1.9, "N 1s shift, eV": {"r²SCAN": 0.32, "LAK": 0.33, "PBEsol": 0.29}, "parts_of_PBEsol's_shift_eV": {"initial_state": 0.17, "final_state": 0.12}, "N 1s binding energy from the Fermi level, eV": {"r²SCAN": 397.45, "LAK": 397.39, "PBEsol": 397.65}, "change_eV": {"r²SCAN": 0.21, "LAK": 0.21, "PBEsol": 0.2}, "parts_of_PBEsol's_change_eV": {"initial_state": 0.16, "final_state": 0.04}}], "near_atoms_angstrom": {"Ti95": [0.0, 0.01, -2.06], "Ti125": [-2.24, -0.36, 0.04], "Ti117": [2.24, 0.4, 0.02], "Ti124": [0.45, -2.23, 0.04], "Ti118": [-0.43, 2.26, -0.01], "O150": [2.04, 0.41, 2.04], "N90": [0.42, -2.06, -2.01], "N91": [-2.08, -0.4, -2.03], "O193": [-0.39, 2.1, 2.01], "N121": [-1.66, -2.42, 0.18], "N83": [2.08, 0.42, -2.03], "N112": [2.43, -1.65, 0.18], "N84": [-0.41, 2.09, -2.06], "N107": [1.67, 2.46, 0.11], "N114": [-2.47, 1.7, 0.16], "O144": [-2.05, -0.28, 2.18], "O289": [0.41, -2.36, 2.21]}, "PBEsol's initial-state changes of the near atoms' lines, with no hole, eV": {"Ti95 2p": -0.12, "Ti125 2p": -0.24, "Ti117 2p": -0.27, "Ti124 2p": -0.3, "Ti118 2p": -0.24, "O150 1s": 0.14, "N90 1s": 0.02, "N91 1s": 0.04, "O193 1s": 0.14, "N121 1s": 0.16, "N83 1s": 0.02, "N112 1s": 0.02, "N84 1s": 0.06, "N107 1s": 0.13, "N114 1s": 0.03, "O144 1s": 0.1, "O289 1s": 0.09}}], "agreement_of_the_functionals_on_the_changes": {"margin": 0.1, "all methods": {"on_each_atom's_sign": {"agree": 2, "disagree": 0}, "on_each_pair's_order": {"agree": 1, "disagree": 0}}, "LAK against r²SCAN": {"on_each_atom's_sign": {"agree": 2, "disagree": 0}, "on_each_pair's_order": {"agree": 1, "disagree": 0}, "mean_difference": 0.01, "mean_absolute_difference_as_percent_of_the_mean_size": 4.4, "mean_absolute_difference_in_changes_between_atoms_as_percent_of_their_mean_size": 4.4}, "PBEsol against r²SCAN": {"on_each_atom's_sign": {"agree": 2, "disagree": 0}, "on_each_pair's_order": {"agree": 1, "disagree": 0}, "mean_difference": -0.015, "mean_absolute_difference_as_percent_of_the_mean_size": 6.7, "mean_absolute_difference_in_changes_between_atoms_as_percent_of_their_mean_size": 2.2}}, "median minutes for one hole on 32 CPUs, with each functional starting from the last one's orbitals": {"PBEsol": 15.5, "r²SCAN": 13.0, "LAK": 12.7}, "run_times": ["single points of the ground state in VASP, in PBEsol, then r²SCAN, then LAK, 2 runs (288 to 289 atoms): 1,468 to 2,784 s each on 32 vCPUs (Intel Xeon).", "single points with a core hole in VASP, in PBEsol, then r²SCAN, then LAK, 6 runs (288 to 289 atoms): 1,506 to 4,070 s each on 32 vCPUs (AMD EPYC)."]}